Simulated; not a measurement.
{"formula": "NiCr2GeO6", "space_group": "R3", "property": "lattice thermal conductivity", "of": {"temperature_K": 300}, "method": {"name": "the phonons' Boltzmann equation with three-phonon, four-phonon and isotope scattering but none by spins, and wave-like tunnelling between branches, on forces from r²SCAN+U", "program": "The DFT code, phono3py 4.13 and FourPhonon 1.3, with our own scripts for the force constants", "known_error": "In our test of r²SCAN near 300 K on 44 crystals that are bonded in three dimensions, it lay typically 13% above single crystals' measured values and 50% above polycrystals', and one in ten was off by a factor of 2. None of those was a metal or a magnet, or held hydrogen."}, "notes": ["The conductivity is a mean over directions, for the perfect lattice as it is at 0 K, whether or not that survives to this temperature.", "The force constants were fitted to the forces in 142 randomly displaced supercells, with Born charges found by perturbation theory with PBEsol+U, on the crystal as relaxed in that, with a U of 2.8 eV on Cr and 6.2 eV on Ni.", "The forces are those of the ferrimagnetic state that was calculated, at 0 K. Heat that the spins carry is left out, and so is their scattering of phonons. That scattering would lower the lattice's part, above all where the spins are disordered. In our test at 300 K, MnF₂, MnO and MnTe, and NiO and Fe₂O₃ with a U, came out at 0.7 to 1.4 times their measured conductivities, but Cr₂O₃ at 3.4 times.", "The strongest bonds set the cubic forces' share, which says little of a loosely held atom.", "The carriers' medians are weighted by the heat that each mode carries, and that of the free path needn't be the product of the other two. These medians follow whichever modes still carry the heat, so more scattering can raise them.", "Branches are counted from the lowest at each wavevector.", "The phonons' mesh has 1,089 wavevectors, and a listed mode's share of the heat is that of all its equivalent wavevectors together. The modes nearest Γ also stand for the longer waves that the mesh misses, so their shares, and those of the lowest frequencies, depend on the mesh.", "Tunnelling between branches is in the conductivity, and is left out of the shares of the heat and of the medians.", "The grains' walls are taken to scatter every phonon.", "The crystal is taken as perfectly ordered, and any mixing of its elements on one kind of site, as in a solid solution, would usually lower the conductivity, and greatly if their masses differ widely.", "An element's sites are numbered in the order in which the structure lists them.", "The heat capacity and the diffusivity too are the vibrations' alone.", "Wavevectors q are in the reciprocal axes of the conventional cell.", "The remaining notes are on the crystal's structure and ground state.", "In our tests on oxides, the gap in r²SCAN with a U missed measured ones by 0.5 eV on average, and was about as often too wide as too narrow.", "r²SCAN+U can choose the wrong magnetic order, or give one to a crystal that really has none."], "values": {"conductivity_W_per_m_K": 25, "conductivity_by_axis_W_per_m_K": {"a": 24, "b": 24, "c": 25}, "isotopically_pure_conductivity_W_per_m_K": 25, "conductivity_in_100_nm_grains_W_per_m_K": 12, "frequency_below_which_heat_is_carried_in_100_nm_grains_cm-1": {"50%": 128, "90%": 264}, "percent_of_heat_by_the_lowest_three_branches_in_100_nm_grains": 80, "lattice_thermal_diffusivity_mm2_per_s": 8.1, "isochoric_heat_capacity_MJ_per_m3_K": 3.06, "heat_carriers": {"median_free_path_nm": 110, "median_speed_km_per_s": 4.3, "median_lifetime_ps": 21, "percent_of_heat_capacity_that_carries_half_the_heat": 0.64}, "frequency_below_which_heat_is_carried_cm-1": {"50%": 88, "90%": 184}, "percent_of_heat_by_frequency_cm-1": {"0 to 50": 18, "50 to 100": 39, "100 to 150": 25, "150 to 200": 10, "200 to 250": 2, "250 to 300": 3, "over 300": 3}, "percent_of_heat_by_branch": {"1": 37, "2": 24, "3": 30, "4": 2, "5": 1, "6": 1, "7 to 30": 7}, "modes_that_carry_the_most_heat": [{"branch": 3, "at": "q = (1/11, 0, 0)", "equivalent_wavevectors": 6, "frequency_cm-1": 58, "speed_km_per_s": 8.2, "lifetime_ps": 77, "percent_of_heat": 8.0}, {"branch": 1, "at": "q = (1/11, 0, 0)", "equivalent_wavevectors": 6, "frequency_cm-1": 31, "speed_km_per_s": 4.4, "lifetime_ps": 150, "percent_of_heat": 4.6}, {"branch": 1, "at": "q = (0, 1/11, 1/3)", "equivalent_wavevectors": 6, "frequency_cm-1": 47, "speed_km_per_s": 4.3, "lifetime_ps": 150, "percent_of_heat": 4.3}, {"branch": 3, "at": "q = (0, 0, 1/3)", "equivalent_wavevectors": 2, "frequency_cm-1": 63, "speed_km_per_s": 7.6, "lifetime_ps": 99, "percent_of_heat": 4.0}, {"branch": 1, "at": "q = (1/11, 0, 1/3)", "equivalent_wavevectors": 6, "frequency_cm-1": 47, "speed_km_per_s": 4.3, "lifetime_ps": 130, "percent_of_heat": 3.9}, {"branch": 3, "at": "q = (1/11, 0, 1/3)", "equivalent_wavevectors": 6, "frequency_cm-1": 87, "speed_km_per_s": 7.8, "lifetime_ps": 24, "percent_of_heat": 2.3}, {"branch": 2, "at": "q = (1/11, 0, 0)", "equivalent_wavevectors": 6, "frequency_cm-1": 34, "speed_km_per_s": 4.7, "lifetime_ps": 63, "percent_of_heat": 2.2}, {"branch": 3, "at": "q = (1/11, 1/11, 0)", "equivalent_wavevectors": 6, "frequency_cm-1": 100, "speed_km_per_s": 7.9, "lifetime_ps": 26, "percent_of_heat": 2.0}], "heat_capacity_weighted_anharmonic_linewidth_percent_of_frequency": 0.86, "cubic_forces_at_classical_thermal_displacements_percent_of_harmonic": 13, "four_phonon_percent_of_heat_carrying_phonons_scattering": 2, "tunnelling_percent_of_conductivity": 1}, "structure": {"cell": {"a": 4.976, "c": 13.542}, "sites": [["Ni", "3a", 0, 0, 0], ["Cr", "3a", 0, 0, 0.2026], ["Cr", "3a", 0, 0, 0.704], ["Ge", "3a", 0, 0, 0.505], ["O", "9b", 0.0104, 0.357, 0.7755], ["O", "9b", 0.045, 0.6753, 0.2689]], "relaxed_in": "r²SCAN+U (U = 2.4 eV on Ni and 1 eV on Cr)", "starting_structure": "a calculated one from the Alexandria database"}, "ground_state": {"method": "r²SCAN+U", "program": "dft", "energy_above_hull_meV_per_atom": 25, "magnetic_order": "ferrimagnetic"}, "notes_on_the_results": {"notes": ["The conductivity would be 2% higher without four-phonon scattering, and unchanged in the relaxation-time approximation.", "Our own correction for the longest sound waves, which phono3py's mesh samples poorly, gives 15% of the conductivity.", "By the fitted force constants, the lowest optical mode at Γ is 202 cm⁻¹, moving the atoms mostly along c, with 54% of its kinetic energy on Ni, 22% on Ge and 21% on Cr (13% on Cr2); and the lowest mode of the waves that double the cell, at q = (0, 1/2, 1), is 147 cm⁻¹, with 29% of its kinetic energy on Ni, 27% on Cr (14% on Cr1 and 12% on Cr2), 24% on Ge and 21% on O (10% on O1 and 10% on O2). A mode can be low because its atoms are heavy, so these shares needn't show which atom is held most loosely.", "A separate calculation of its harmonic spectrum, by frozen waves, found no imaginary mode at its own wavevectors."]}, "run_times": {"this_property": ["Drawing of randomly displaced supercells: 2 s on 4 vCPUs (AMD EPYC).", "r²SCAN+U single point, 114 runs (spin-polarised): from 7 s (30 atoms, 18 k-points) to 24 s (50 atoms, 12 k-points) on 16 vCPUs (AMD EPYC), summing to 28 min.", "r²SCAN+U single point, 32 runs (spin-polarised): from 23 s (30 atoms, 9 k-points) to 36 s (40 atoms, 2×2×2 k-mesh) on 4 vCPUs (AMD EPYC), summing to 16 min.", "PBEsol+U single point, 2 runs (10 atoms, spin-polarised): 9 s (98 k-points) and 24 s (432 k-points) on 4 vCPUs (AMD EPYC).", "PBEsol+U relaxation (10 atoms, 98 k-points, spin-polarised, 5 steps): 15 s on 4 vCPUs (AMD EPYC).", "PBEsol+U single point with band energies (10 atoms, 432 k-points, bands at 113 k-points, spin-polarised): 13 s on 16 vCPUs (AMD EPYC).", "PBEsol+U single point with band energies, 2 runs (10 atoms, 432 k-points, spin-polarised): 23 s (bands at 15 k-points) and 28 s (bands at 37 k-points) on 4 vCPUs (AMD EPYC).", "PBEsol+U DFPT permittivity and Born charges with their ground state (10 atoms, 196 k-points, further k-points of its own for the field's response, spin-polarised): 23 s on 16 vCPUs (AMD EPYC).", "phono3py and FourPhonon, phonon Boltzmann transport with three-phonon scattering and randomly sampled four-phonon processes, after a fit of force constants to given forces (10 atoms, 1,089 three-phonon q-points): 4.0 min on 16 vCPUs (Intel Xeon).", "Together these used 9.9 vCPU-hours."]}}